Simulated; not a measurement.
{"step": "HCO* → CH* + O*", "face": "MnP-type RhSi(011)", "about": "Part of a network of reactions for the thermal atomic layer deposition of RhSi on itself. The slab was cut from the crystal at rev-vdW-DF2's lattice (a = 5.570, b = 3.107, c = 6.393 Å), and is 7.0 Å thick, with its lowest 50% of atoms held and Si outermost. In rev-vdW-DF2 it had the lowest surface energy of 38 endings of 9 low-index faces that aren't polar, each in its smallest cell, at chemical potentials midway between those of the film's equilibria with its two neighbouring solids. In rev-vdW-DF2's tests of this slab with Cl, CO and an adatom, a finer k-mesh than the energies' moved an energy of adsorption by up to 0.02 eV (1.2%), and more held layers by 0.05 eV (3.8%), where the percentages are of those energies' mean size. The film is taken to be this form of the crystal, though it may grow in another, or be amorphous.", "method": "Plane-wave PAW DFT in our DFT code. rev-vdW-DF2 made the structures and vibrations, from starts that learned potentials proposed, and r²SCAN+rVV10, optB88-vdW and RPBE are single points on those structures. optB88-vdW is close kin to rev-vdW-DF2, so their agreement shows little, and RPBE has no dispersion, so it binds large fragments too weakly. A star marks what is adsorbed. Each fragment is alone in its cell on a clean face, where a film that grows is crowded and rough. Energies are electronic, with no zero-point energy unless they say so. The slab is Rh48Si48, with its lowest 48 atoms held, in a cell of 1.58 nm² by 22.5 Å, with a dipole correction. Its k-mesh is 2×2 shifted for structures and 2×2 shifted for energies, which are extrapolated from a Gaussian smearing of 0.2 eV. Each energy had a search for lower electronic states. rev-vdW-DF2's also tested for a magnet, and the other methods have spin only where it found one. Wavenumbers are with the slab held still, so by the reduced mass the stretch of a bond to one of its atoms is too low, by up to about half where that atom is much the lighter. Reactants and products are each at their lowest found, and apart, from runs that aren't among those timed here. Atoms count as bonded within 1.22 times the sum of their covalent radii plus 0.1 Å, and hollows of different stacking aren't told apart.", "search": "The learned potential PET-MAD began 18 scans and 40 guesses with the bonds half made, and refined the lowest, which it also tried at 24 other places. Another learned potential climbed from 32 copies of the lowest tops. DFT tried 2 of the lowest paths, and a lower one may exist. Moves between sites and conformers are taken to be faster than the step. One calculator jumped between all these structures, which is the likely cause of any warning on its trajectory's energy.", "known_errors": ["Against 15 barriers of small molecules on Ru, Rh, Ir and NiAl, derived from measurements (three are those of functionals that match molecular beams, one of them RPBE), the mean absolute error was 0.41 eV (46% of the mean size) in rev-vdW-DF2, 0.50 (55%) in r²SCAN+rVV10, 0.35 (39%) in optB88-vdW and 0.16 (18%) in RPBE. On average rev-vdW-DF2 put the 7 from the gas 0.56 eV (77%) too low, the 5 splittings on the surface 0.29 eV (31%) too low and the 3 recombinations 0.28 eV (22%) too high. In rev-vdW-DF2, 29 differences between them of over 0.2 eV (0.87 on average) were 58% off, and 86% had the right sign. So rev-vdW-DF2 missed our pass mark (0.2 eV and 25%, with differences under 50% off and 85% right in sign). RPBE met it. Trends between faces are barely tested. No measured case had a halogen, a precursor or a large ligand, or was on Mo or a silicide.", "A random 162 steps were searched again on PET-MAD alone, about three times as hard and from another seed. In rev-vdW-DF2 its top was over 0.1 eV lower (about 14% of a typical barrier) in 24, and that much higher in 11. Only 10 of the lower ones were converged saddles that lead to the products, and those were at most 0.5 eV lower.", "As a test of the program alone, VASP made r²SCAN+rVV10 single points on the same structures for 1099 steps of smaller fragments without spin. Its barriers differed from our DFT code's by a mean 0.004 eV (0.6% of their mean size), and by at most 0.03."], "outcome": "The top is a saddle that was converged on DFT's forces, with a negative curvature along its mode. DFT relaxations from its two sides gave the structures before and after it. Those could stop at 0.05 eV/Å, so either may be a shelf and no true minimum.", "top_above_the_reactants_eV": {"rev-vdW-DF2": 1.23, "r²SCAN+rVV10": 1.25, "optB88-vdW": 1.17, "RPBE": 1.26, "range": "0.09 eV, 7% of their mean size (0.08 eV without RPBE)"}, "reaction_energy_eV": {"rev-vdW-DF2": 0.71, "r²SCAN+rVV10": 0.67, "optB88-vdW": 0.69, "RPBE": 0.7, "range": "0.04 eV, 6% of their mean size (0.04 eV without RPBE)", "signs": "agree"}, "rates": {"about": "By transition-state theory, at kT/h over the highest in free energy of the top and the two sides, with no tunnelling, diffusion or count of equivalent paths. Where two fragments meet, a constant is per site, and is to be multiplied by both coverages. The adsorbate's atoms vibrate harmonically on a rigid slab, with imaginary modes and those under 50 cm⁻¹ raised to that, which understates the entropy of what is loosely bound.", "°C": [200, 300, 400], "forward": {"rev-vdW-DF2_zero_point_change_to_the_top_eV": -0.07, "rev-vdW-DF2_prefactor_over_the_top_at_300_°C_per_s": "1.0e+13", "log10_rate_constant_per_s": {"rev-vdW-DF2": [0.6, 2.8, 4.4], "r²SCAN+rVV10": [0.4, 2.6, 4.2], "optB88-vdW": [1.3, 3.4, 4.9], "RPBE": [0.3, 2.6, 4.2], "range": [1.0, 0.8, 0.7], "range_without_RPBE": [0.9, 0.8, 0.7]}}, "backward": {"rev-vdW-DF2_zero_point_change_to_the_top_eV": 0.0, "rev-vdW-DF2_prefactor_over_the_top_at_300_°C_per_s": "6.0e+12", "log10_rate_constant_per_s": {"rev-vdW-DF2": [7.2, 8.2, 8.9], "r²SCAN+rVV10": [6.6, 7.7, 8.4], "optB88-vdW": [7.7, 8.6, 9.2], "RPBE": [6.8, 7.9, 8.6], "range": [1.1, 0.9, 0.8], "range_without_RPBE": [1.1, 0.9, 0.8]}}}, "in_rev-vdW-DF2": {"apart": {"HCO*": "C to 1 Rh and 1 Si; O to 1 Si", "CH*": "C to 2 Rh and 2 Si", "O*": "O to 1 Rh and 1 Si"}, "along_the_path": {"before": {"eV_against_the_top_on_the_structures_mesh": -1.07, "parting_C1–O3_Å": 1.43, "bonded": "C to 1 Rh and 1 Si; O to 1 Si"}, "top": {"eV_against_the_top_on_the_structures_mesh": 0.0, "parting_C1–O3_Å": 2.31, "bonded": "C to 1 Rh and 1 Si; O to 1 Si"}, "after": {"eV_against_the_top_on_the_structures_mesh": -0.06, "parting_C1–O3_Å": 2.79, "bonded": "C to 1 Rh and 1 Si; O to 1 Rh and 1 Si"}}, "at_the_top": {"bonds_to_the_slab_Å": {"C1–Si(s)": [1.82], "C1–Rh(s)": [1.99], "O3–Si(s)": [1.62]}, "own_bonds_Å": {"C1–H2": 1.09}, "bader_charge_e": -1.96, "bader_charges_e": {"C1": -0.82, "H2": 0.12, "O3": -1.26}, "work_function_eV": {"clean": 4.84, "with_it": 4.98}, "d_band_centre_of_the_bonded_atoms_when_clean_eV": -2.05, "largest_move_of_a_slab_atom_Å": 0.29, "wavenumbers_cm-1": "215i 141 187 473 630 680 739 815 3115", "structure_Å": "C1 0.00 0.00 1.02; H2 -0.05 0.51 1.98; O3 2.27 0.02 1.40; Rh(s) 0.10 0.72 -0.83; Si(s) -0.17 -1.65 0.26; Si(s) 2.37 1.09 0.20"}}, "run_times": ["a search for a fragment's poses with the learned potential PET-MAD (99 atoms): 270 s on 16 vCPUs (AMD EPYC).", "a search for a step's saddles with the learned potential PET-MAD (99 atoms): 1,025 s on 16 vCPUs (AMD EPYC).", "rev-vdW-DF2 search for a saddle and its ends in our DFT code, with the learned potential PET-MAD choosing the steps (99 atoms): 909 s on 16 vCPUs (AMD EPYC).", "rev-vdW-DF2 relaxation of a slab in our DFT code (96 atoms): 34 s on 16 vCPUs (AMD EPYC).", "rev-vdW-DF2 single point on a slab in our DFT code, with a search for lower electronic states, 3 runs (96 to 99 atoms): 20 to 441 s each on 16 vCPUs (AMD EPYC).", "r²SCAN+rVV10 single point on a slab in our DFT code, with a search for lower electronic states, 2 runs (96 to 99 atoms): 98 to 204 s each on 16 vCPUs (AMD EPYC).", "optB88-vdW single point on a slab in our DFT code, with a search for lower electronic states, 2 runs (96 to 99 atoms): 34 to 53 s each on 16 vCPUs (AMD EPYC).", "RPBE single point on a slab in our DFT code, with a search for lower electronic states, 2 runs (96 to 99 atoms): 19 to 53 s each on 16 vCPUs (AMD EPYC).", "searches for saddles and their ends with a learned potential, and not DFT (99 atoms): 20 s on one shared H100.", "rev-vdW-DF2 force constants of an adsorbate by finite differences in our DFT code (99 atoms): 436 s on 16 vCPUs (AMD EPYC)."]}